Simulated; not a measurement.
{"formula": "Y3MgRhIr2Sn2", "space_group": "Amm2", "property": "optical response and colour of a metal", "method": {"name": "r²SCAN", "program": "dft", "known_error": "In our tests on 21 metals, its reflectance near 633 nm missed the measured one by 4 percentage points in the median, but by 19 to 28 in copper, TiN and AuAl₂, and in an earlier test by 38 in VN."}, "notes": ["The spectrum is that of independent particles, without local fields or spin–orbit coupling. The free electrons' damping isn't calculated, but taken as 0.1 eV. The transitions between bands are smeared by 0.1 eV, and their lifetimes, which would smooth peaks and dips, are left out.", "A reflectance is a flat surface's at normal incidence, and the colour is that of its mirror reflection in daylight. They and ε are means over polarisations. The film is free-standing and has that mean ε, and the sunlight is AM1.5G. The sphere is far smaller than the wavelength, and a value for a range is a mean over photon energy. The dip is the lowest clear local minimum from 390 to 750 nm, and its place is only rough.", "The lowest plasmon is taken as the first energy at which ε₁ rises through zero with an ε₂ under 2, or under 5 if that zero is sharp. The strongest peak of energy loss can lie far higher. Over 8 eV ε₁ often grazes zero, so the plasmon can be many eV wide, and another zero could have counted. Its energy hasn't been tested against measurement."], "values": {"unscreened_plasma_energy_of_free_electrons_eV": 3.13, "least_unscreened_plasma_energy_over_polarisations_eV": 1.97, "polarisation_of_plasmon_and_onset": "along a", "lowest_plasmon_eV": 14.69, "interband_onset_eV": null, "reflectance_percent": {"450 nm": 51, "550 nm": 48, "633 nm": 48, "650 nm": 50}, "permittivity_at_633_nm": {"ε1": 0.89, "ε2": 15}, "dip_in_reflectance": {"wavelength_nm": 600, "reflectance_percent": 46}, "interband_ε2": {"0.5 eV": 77, "0.75 eV": 54, "1 eV": 33, "1.25 eV": 24, "1.5 eV": 23, "2 eV": 15, "3 eV": 14, "5 eV": 8.7}, "colour_CIELAB": {"L*": 75, "a*": -1, "b*": -3, "C*": 3}, "sunlight_absorbed_by_an_opaque_piece_percent": 44, "daylight_through_a_10_nm_film_percent": 26, "width_of_hyperbolic_range_eV": 0.0, "absorption_of_a_small_sphere_in_water_um2_per_um3": {"400 to 700 nm": 15, "700 to 1350 nm": 6.0}, "mean_interband_ε2_from_800_to_2500_nm": 39}, "structure": {"cell": {"a": 4.003, "b": 12.688, "c": 7.426}, "sites": [["Y", "2a", 0, 0, 0], ["Y", "4d", 0, 0.2085, 0.3926], ["Mg", "2b", 0.5, 0, 0.3487], ["Rh", "2a", 0, 0, 0.6059], ["Ir", "4e", 0.5, 0.1622, 0.0933], ["Sn", "4e", 0.5, 0.1286, 0.7162]], "relaxed_in": "r²SCAN", "starting_structure": "a calculated one from the Open Quantum Materials Database"}, "ground_state": {"method": "r²SCAN", "program": "dft", "energy_above_hull_meV_per_atom": 25, "magnetic_order": "none"}, "notes_on_the_results": {"notes": ["The free electrons' plasma energy is 3.13 eV (4.5 along a, 2.0 along b and 2.4 along c). The plasmon is given for light polarised along a, where the crystal conducts best. That polarisation's ε₁ first rises through zero at 1.30 eV, but with an ε₂ of 17 that is too damped to count as a plasmon. The lowest zero that is sharp, or has little loss, is the plasmon at 14.69 eV.", "For light polarised along a, the ε₂ of the transitions between bands is already over 1 at 0.3 eV, the lowest energy that is looked at, so no onset is given. A clear window, in which it stays under 1 just above the plasmon, is looked for only where the plasmon lies under 5 eV.", "At 633 nm, by axis, ε is 2.3 + 18i along a, −1.4 + 17i along b and 1.8 + 11i along c. Depending on the polarisation, it reflects 50% along a, 52% along b and 41% along c, a contrast of 11 points.", "The absorption of a small sphere of it in water has no strong, clear peak between 0.5 and 5 eV, but rises to 59 μm² per μm³ by 5 eV. The sphere's plasmon needs ε₁ near −3.5 and a small ε₂.", "From 2.44 eV to 3.69 eV, ε₁ is negative for one polarisation and positive for another, and that is the widest of several such stretches. But to count as hyperbolic it has to be larger in size than ε₂ in both, and no such range is 0.05 eV wide. Within that stretch it comes nearest at 3.20 eV, where ε is −3.3 + 12i along a, −2.5 + 13i along b and 1.9 + 13i along c."]}, "run_times": {"this_property": ["r²SCAN single point with independent-particle optics (9 atoms, 324 k-points, 147 bands, k·p interpolation between the k-points): 3.0 min on 4 vCPUs (AMD EPYC)."]}}